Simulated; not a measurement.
{"formula": "BaAg2VSeS3", "space_group": "P1", "property": "relaxed structure and formation energy", "method": {"name": "r²SCAN", "program": "dft", "known_error": "On magnetic metals in our tests, it missed measured formation enthalpies by 0.08 eV per atom and volumes by 2% on average. Its competing phases and elements may have used any of our builds. Put on one zero, their energies agreed within 0.13 meV per atom in nine of ten, but about one magnetic run in fifty ended in another state."}, "notes": ["A learned potential took the relaxation's first steps, and DFT finished it. No distortion of lower symmetry was looked for, except any that an order of spins or orbitals brings, so the crystal may be unstable against one.", "The hull is built from a list of measured and predicted phases of these elements, in the same method. Most of those were relaxed by a learned potential and then loosely by DFT, which in a few left the potential's cell as it was.", "In our tests the cohesive energies of 22 transition metals missed by 0.4 eV per atom on average, and a compound carries its elements' errors in proportion.", "A label such as Ag1 counts that element's sites, in the structure's order.", "Our list of phases has no other structure of this formula, so none was compared.", "r²SCAN can give a metal moments that are too large, or that the real one lacks, and can choose the wrong order."], "caution": "Some of these results are doubtful; see the notes after them.", "values": {"formation_energy_eV_per_atom": -1.036, "energy_above_hull_meV_per_atom": 60, "cohesive_energy_eV_per_atom": 4.02, "band_gap_eV": 0.0, "states_at_fermi_level_per_eV_per_atom": 0.1, "unenhanced_sommerfeld_coefficient_mJ_per_K2_per_mol_of_atoms": 0.23, "density_g_per_cm3": 4.93, "volume_Å3_per_atom": 24.39, "magnetic_order": "ferromagnetic", "kind_of_order_is_decided_in_this_method": false, "net_moment_μB_per_formula_unit": 1.01, "dimensions_of_bonding": 3, "is_polar": true, "nearest_neighbours_Å": {"V–S": 2.2, "V–Se": 2.38, "Ag–S": 2.45, "Ba–S": 3.27}, "neighbours": {"Ag1": "3 S (1 at 2.45, 1 at 2.76 and 1 at 3.07 Å), 1 Se at 2.57 Å and 1 Ag at 2.93 Å [AgS₃Se, with angles of 86 to 168°; 1 more S at 3.59 Å]", "Ag2": "3 S (1 at 2.49, 1 at 2.50 and 1 at 2.79 Å), 1 Se at 2.88 Å and 1 Ag at 2.93 Å [AgS₃Se, with angles of 88 to 173°]", "Ba": "6 S at 3.27 to 3.35 Å and 2 Se at 3.35 and 3.37 Å [BaS₆Se₂ triangular dodecahedron]", "V": "3 S (1 at 2.20, 1 at 2.22 and 1 at 2.23 Å) and 1 Se at 2.38 Å [VS₃Se tetrahedron, angles 105 to 120°]", "Se": "1 V at 2.38 Å, 2 Ag at 2.57 and 2.88 Å and 2 Ba at 3.35 and 3.37 Å", "S1 and S2": "1 V at 2.20 to 2.22 Å, 2 Ag (1 at 2.45 to 2.49 and 1 at 2.79 to 3.07 Å) and 2 Ba at 3.27 to 3.35 Å", "S3": "1 V at 2.23 Å, 2 Ag at 2.50 and 2.76 Å and 2 Ba at 3.32 Å"}, "shortest_distances_of_other_pairs_Å": {"Ag–V": 3.37, "Ag–Ba": 3.83}, "lowest_mixture_of_other_formulas": [{"formula": "Ag2Se", "space_group": "P2_12_12_1", "share_of_atoms": 0.375, "formation_energy_eV_per_atom": -0.132, "structure_is_from": "the Materials Project"}, {"formula": "Ba3V2S7", "space_group": "P6_3", "share_of_atoms": 0.3, "formation_energy_eV_per_atom": -1.826, "structure_is_by_analogy": true}, {"formula": "Ba3V2S8", "space_group": "R-3m", "share_of_atoms": 0.217, "formation_energy_eV_per_atom": -1.705, "structure_is_from": "OQMD"}, {"formula": "V5S8", "space_group": "C2/m", "share_of_atoms": 0.108, "formation_energy_eV_per_atom": -1.2, "structure_is_from": "the Materials Project"}], "energy_above_that_mixture_meV_per_atom": 60}, "structure": {"cell": {"a": 6.303, "b": 6.368, "c": 6.4, "alpha": 116.87, "beta": 111.34, "gamma": 99.94}, "sites": [["Ag", "1a", 0, 0, 0], ["Ag", "1a", 0.3729, 0.386, 0.0416], ["Ba", "1a", 0.687, 0.2033, 0.5313], ["V", "1a", 0.2071, 0.7319, 0.5695], ["Se", "1a", 0.8538, 0.3651, 0.1653], ["S", "1a", 0.1704, 0.0598, 0.5462], ["S", "1a", 0.2264, 0.7235, 0.9189], ["S", "1a", 0.5385, 0.681, 0.5382]], "relaxed_in": "r²SCAN", "before_relaxation": {"source": "a calculated one from the Open Quantum Materials Database", "space_group": "P1", "cell": {"a": 6.38, "b": 6.382, "c": 6.443, "alpha": 117.25, "beta": 110.76, "gamma": 100.15}, "sites": [["Ag", "1a", 0, 0, 0], ["Ag", "1a", 0.3593, 0.3897, 0.004], ["Ba", "1a", 0.6804, 0.1935, 0.4972], ["V", "1a", 0.1958, 0.7118, 0.5186], ["Se", "1a", 0.8354, 0.3531, 0.1267], ["S", "1a", 0.1661, 0.0503, 0.5127], ["S", "1a", 0.2117, 0.7184, 0.8743], ["S", "1a", 0.5289, 0.6735, 0.5004]]}}, "notes_on_the_results": {"notes": ["The states at the Fermi level are averaged over about 0.1 eV. Its bands overlap so little that this average may be what gives it most of them, so they and the Sommerfeld coefficient are only rough.", "Through its 1 Se and 3 S, each Ag shares edges with 4 Ba, and corners with 4 Ag (Ag–S/Se–Ag 134 to 143°) and 4 V. Through its 2 Se and 6 S, Ba shares edges with 8 Ag and 2 V, and corners with 8 Ba and 4 V. Through its 1 Se and 3 S, V shares edges with 2 Ba, and corners with 8 Ag and 4 Ba.", "The formation energy is relative to fcc Ag, bcc Ba, bcc V, trigonal Se and orthorhombic S₈.", "The magnetic order is undecided, since the lowest states are too close to rank with confidence.", "It has no gap, as the valence and conduction bands overlap, by at least 0.17 eV.", "Its bands, in r²SCAN, touch or overlap only slightly, and that functional can close a real gap."]}, "run_times": {"relaxation_and_ground_state": ["The learned potential PET-OMat, first guess at the structure, which DFT may not use (8 atoms): 11 s on 4 vCPUs (AMD EPYC).", "r²SCAN single point (8 atoms, 4×4×4 k-mesh, spin-polarised): 31 s on 4 vCPUs (AMD EPYC).", "r²SCAN single point, 16 runs: from 10 s (8 atoms, 252 k-points, light settings) to 71 s (16 atoms, 256 k-points, spin-polarised) on 16 vCPUs (AMD EPYC), summing to 8.9 min.", "r²SCAN relaxation (8 atoms, 6×6×6 k-mesh, spin-polarised, 6 steps): 46 s on 16 vCPUs (AMD EPYC).", "r²SCAN single point with band energies, 5 runs (8 atoms, 8×8×8 k-mesh, spin-polarised): from 52 s (bands at 30 k-points) to 78 s (bands at 584 k-points) on 16 vCPUs (AMD EPYC), summing to 5.4 min.", "Together these used 4.1 vCPU-hours."]}}